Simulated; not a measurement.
{"material": "amorphous SiO₂/largely crystalline HfO₂ with an oxide layer of Al, at 10.9×10¹⁴ cations/cm²", "family": "thinner and thicker dipole layers between amorphous silica and largely crystalline hafnia", "design": {"dopant": "Al", "codopant": null, "share": 50, "cations": 12}, "added_cations_1e14_per_cm2": {"Al": 10.88}, "method": "Learned potentials made this structure. NEP89 quenched the two films, and PET-MAD relaxed them, and then, with every mass set to 25 u, melted the middle of the stack at 5000 K, held it at 3200 K for 4.5 ps, cooled it to 1400 K in 9 ps and then to 100 K, and relaxed it. r²SCAN at 500 eV (PAW, Γ point, dipole correction) then relaxed it for up to 12 steps, towards 0.12 eV/Å. Atoms tagged 0 stayed where the potentials put them, and those tagged 2 moved as one body. The undoped stacks' and crystalline oxides' values were calculated beforehand in the DFT code, with the same PAW files. A threshold shift is the vacuum step of a blank, which is the same stack with a layer of HfO₂, less this stack's. The blank's layer has as many cations as this one. What HSE06 adds to the blank is taken from a blank with eight. No cell was tested for whether bonds still join the silica to the hafnia.", "check_against_measurements": "At this dose the method failed its check. With La, Al and Y, mean shifts from the blank were 0.37 V off, where predicting no shift gives 0.29, though the three came out in the measured order. From the stack with no layer, which wasn't the check's zero, they were 0.20 V off. The measured values were interpolated or scaled from other doses, and the other elements and quantities are unchecked at this one. Measured with Al alone, in other stacks: +40 mV for each 10¹⁴/cm² (Suarez-Segovia et al., IEEE Electron Device Letters), and +0.12 V for 0.56 nm of its oxide (Zheng et al., IEEE Transactions on Electron Devices, 2022).", "limits": "There is no silicon channel, gate metal or fixed charge, and the layer was put at the interface by hand. The potentials have no explicit long-range electrostatics. PET-MAD's energies favour large dipoles more than r²SCAN's do, so it probably exaggerates differences between layers. The slab's free faces can set its gap. The melt's height is fixed by an assumed volume for each oxide, which the added thickness mostly repeats.", "note": "This is one small glass. Its step scatters from glass to glass by 0.6 to 1.2 V, depending on the layer, so only the mean of many is a prediction. A state's shares are as the DFT code divides it among the atoms, and another division would give other shares.", "zero_of_the_shifts": "The blank only adds HfO₂ to HfO₂, which should shift nothing, yet its vacuum step lies 0.41 ± 0.05 V from that of the stack with no layer, for an unknown cause. So the zero of these shifts is unsure by about that much, and those from the blank were mostly more negative than the measured ones.", "threshold_shift_of_all_cells_V": {"mean": 0.295, "standard_error": 0.088, "cells": 125, "mean_from_the_stack_with_no_layer": 0.718}, "r2SCAN": {"vacuum_step_hafnia_less_silica_eV": -3.025, "slab_gap_eV": 3.293, "highest_filled_state_shares": {"O": 0.94, "Si": 0.0, "Hf": 0.0, "Al": 0.06}, "lowest_empty_state_shares": {"O": 0.39, "Si": 0.0, "Hf": 0.61, "Al": 0.0}, "threshold_shift_V": 1.27, "largest_force_left_eV_per_angstrom": 0.052, "dopants": {"Al": {"effective_coordination_number": 3.92, "oxygen_bond_angstrom": 1.783, "share_of_its_oxygens_on_Si": 0.33, "share_of_its_oxygens_on_Hf": 0.3}}, "Si_O_Si_bridges": 42, "oxygens_on_one_Si": 11, "O_O_bonds": 0}, "structure_from_the_learned_potentials": {"cell_angstrom": [10.5, 10.5, 30.0], "elements": "O Si O Si O O O O O O Si O Si O O O O Si O Si O O O Si O O Si O O O O Si Si Si O O Si O Si O O O O O O O Si Si Si O Si O Si Si O Si O O O O Si O Si Si O O O O O O Si O O Hf O O Hf Hf Hf Hf O Hf O O Hf O Hf Hf Hf Hf O Hf O O O Hf O O Hf Hf O O O O O O O O O O O Hf Hf O O O O O Hf O Hf Hf O Hf Hf O O O Hf O O O O O O O Hf O O O O O O O O Al O O Al O Al Al Al Al O O O O Al O O Al O O O Al Al Al O O O Al O O", "tags": "011100111010010010100100011001100000111000110001110100000111101111111011211212222112122221111221122112222122121211212221211211122221121111121211111111111111111111111111111111", "positions_angstrom": [[3.092, 1.121, 7.836], [0.724, 9.496, 10.455], [5.303, 6.029, 10.07], [6.694, 9.2, 11.346], [2.183, 6.984, 6.045], [3.866, 6.94, 8.086], [1.734, 2.029, 9.995], [10.21, 8.293, 10.044], [0.298, 8.713, 14.01], [9.058, 6.115, 8.754], [1.594, 8.44, 13.152], [5.565, 9.463, 7.678], [1.804, 0.98, 8.802], [0.08, 5.783, 10.772], [3.583, 2.873, 6.022], [0.832, 9.074, 6.684], [9.863, 2.81, 10.427], [8.568, 6.41, 7.244], [1.84, 9.94, 9.373], [7.041, 9.083, 8.24], [3.903, 4.361, 8.319], [9.189, 6.715, 12.875], [1.005, 6.893, 8.357], [4.42, 4.039, 6.805], [9.868, 6.897, 6.355], [6.356, 7.742, 11.952], [6.914, 1.013, 11.688], [9.535, 0.22, 5.676], [8.294, 2.97, 8.305], [0.952, 2.007, 12.508], [1.502, 6.739, 12.636], [8.001, 0.454, 6.208], [0.483, 0.132, 6.41], [3.167, 1.306, 6.231], [6.786, 10.088, 5.47], [8.024, 4.979, 6.621], [2.79, 5.826, 11.907], [5.964, 5.044, 12.41], [7.172, 3.948, 12.491], [7.524, 7.674, 7.486], [7.779, 2.079, 6.03], [0.487, 0.898, 7.857], [7.102, 8.885, 9.814], [7.977, 4.444, 13.789], [7.997, 10.326, 7.738], [5.934, 3.531, 7.012], [3.774, 6.914, 6.441], [8.337, 2.889, 9.94], [0.462, 1.805, 11.02], [1.634, 9.093, 11.71], [7.532, 3.424, 6.954], [4.049, 6.738, 12.298], [3.947, 5.738, 9.192], [5.308, 9.598, 6.081], [4.627, 8.132, 5.73], [0.841, 7.464, 6.833], [4.285, 0.281, 5.664], [7.494, 1.54, 10.268], [5.623, 10.491, 11.378], [10.357, 0.307, 10.813], [9.213, 2.887, 17.496], [4.343, 5.45, 5.977], [10.349, 6.758, 9.504], [5.499, 6.382, 11.66], [7.76, 4.052, 10.938], [0.208, 4.586, 13.24], [2.757, 4.374, 12.505], [2.736, 5.793, 10.278], [8.041, 2.997, 18.731], [1.712, 0.873, 5.599], [10.451, 5.899, 12.388], [6.809, 2.329, 12.619], [3.788, 3.058, 22.523], [6.549, 8.187, 19.254], [2.446, 3.033, 19.084], [8.988, 8.305, 24.477], [1.382, 8.381, 18.783], [10.285, 3.054, 24.106], [2.374, 8.306, 23.005], [5.037, 3.054, 24.107], [6.509, 10.054, 22.715], [6.482, 1.302, 19.213], [6.989, 6.887, 15.005], [9.038, 6.553, 22.52], [9.309, 10.029, 20.312], [8.988, 1.307, 24.477], [10.285, 6.553, 24.105], [10.286, 10.053, 24.106], [7.622, 1.304, 23.002], [1.522, 4.83, 19.06], [2.57, 8.341, 20.819], [3.859, 2.893, 20.479], [5.546, 3.405, 19.553], [9.037, 10.053, 22.52], [3.739, 8.307, 24.481], [6.822, 4.857, 18.943], [6.386, 7.589, 17.368], [3.739, 4.811, 24.481], [2.373, 4.807, 23.006], [3.835, 6.72, 20.479], [4.251, 5.213, 15.599], [0.93, 4.804, 24.528], [3.739, 1.307, 24.48], [8.989, 4.806, 24.478], [1.26, 6.556, 22.716], [4.768, 8.025, 15.701], [9.039, 3.054, 22.519], [6.182, 8.303, 24.525], [0.12, 10.027, 18.718], [6.51, 3.054, 22.717], [9.863, 6.567, 15.504], [5.036, 10.053, 24.106], [1.376, 1.178, 18.913], [7.931, 8.387, 20.818], [6.181, 1.304, 24.528], [7.963, 10.218, 18.693], [1.26, 3.054, 22.718], [1.26, 10.056, 22.717], [7.623, 4.804, 23.002], [7.887, 1.349, 20.823], [2.372, 1.305, 23.006], [9.374, 6.503, 20.366], [10.45, 8.208, 20.346], [7.622, 8.305, 23.002], [3.992, 10.015, 20.394], [2.907, 4.833, 20.818], [5.089, 1.24, 20.67], [3.788, 10.055, 22.522], [5.036, 6.553, 24.106], [6.509, 6.554, 22.715], [3.789, 6.557, 22.521], [1.49, 4.903, 16.922], [6.837, 10.159, 15.918], [0.931, 8.304, 24.529], [7.939, 4.704, 20.825], [2.61, 1.208, 20.832], [9.312, 2.996, 20.461], [1.516, 1.239, 16.997], [0.064, 6.359, 18.442], [0.931, 1.303, 24.53], [0.051, 4.754, 20.503], [6.181, 4.803, 24.528], [5.114, 8.31, 20.724], [5.502, 9.986, 18.944], [10.408, 1.289, 20.531], [8.442, 6.062, 14.338], [2.883, 8.75, 13.99], [7.79, 10.152, 12.157], [5.551, 0.888, 15.86], [9.187, 4.274, 16.731], [6.554, 8.433, 15.824], [2.806, 1.715, 15.985], [1.515, 3.427, 13.275], [8.406, 10.411, 16.915], [8.988, 1.53, 16.726], [9.158, 8.996, 16.389], [5.472, 6.226, 19.464], [5.435, 2.34, 14.95], [10.339, 5.569, 16.819], [5.969, 1.823, 17.353], [7.999, 6.542, 18.986], [0.018, 8.277, 15.645], [2.593, 6.595, 18.895], [2.177, 3.025, 14.86], [2.683, 9.966, 18.836], [5.348, 3.39, 16.325], [2.827, 4.306, 15.948], [5.542, 6.296, 16.092], [1.645, 8.419, 16.608], [3.679, 3.032, 16.852], [3.844, 0.21, 15.831], [3.261, 8.952, 15.654], [6.267, 4.784, 16.996], [10.478, 2.958, 18.573]]}, "structure_after_r2SCAN": {"cell_angstrom": [10.5, 10.5, 30.0], "elements": "O Si O Si O O O O O O Si O Si O O O O Si O Si O O O Si O O Si O O O O Si Si Si O O Si O Si O O O O O O O Si Si Si O Si O Si Si O Si O O O O Si O Si Si O O O O O O Si O O Hf O O Hf Hf Hf Hf O Hf O O Hf O Hf Hf Hf Hf O Hf O O O Hf O O Hf Hf O O O O O O O O O O O Hf Hf O O O O O Hf O Hf Hf O Hf Hf O O O Hf O O O O O O O Hf O O O O O O O O Al O O Al O Al Al Al Al O O O O Al O O Al O O O Al Al Al O O O Al O O", "tags": "011100111010010010100100011001100000111000110001110100000111101111111011211212222112122221111221122112222122121211212221211211122221121111121211111111111111111111111111111111", "positions_angstrom": [[3.092, 1.121, 7.836], [0.727, 9.462, 10.491], [5.28, 6.042, 10.091], [6.574, 9.228, 11.301], [2.183, 6.984, 6.045], [3.866, 6.94, 8.086], [1.648, 2.04, 9.978], [10.253, 8.221, 10.105], [0.223, 8.479, 14.096], [9.058, 6.115, 8.754], [1.508, 8.286, 13.187], [5.565, 9.463, 7.678], [1.804, 0.98, 8.802], [0.042, 5.68, 10.753], [3.583, 2.873, 6.022], [0.832, 9.074, 6.684], [9.753, 2.754, 10.504], [8.568, 6.41, 7.244], [1.854, 9.952, 9.437], [7.041, 9.083, 8.24], [3.903, 4.361, 8.319], [9.131, 6.517, 12.907], [1.005, 6.893, 8.357], [4.42, 4.039, 6.805], [9.868, 6.897, 6.355], [6.235, 7.799, 11.971], [6.688, 1.037, 11.597], [9.535, 0.22, 5.676], [8.294, 2.97, 8.305], [0.922, 1.875, 12.478], [1.434, 6.625, 12.606], [8.001, 0.454, 6.208], [0.483, 0.132, 6.41], [3.167, 1.306, 6.231], [6.786, 10.088, 5.47], [8.024, 4.979, 6.621], [2.753, 5.727, 11.904], [5.966, 5.115, 12.454], [7.054, 3.902, 12.431], [7.524, 7.674, 7.486], [7.779, 2.079, 6.03], [0.487, 0.898, 7.857], [7.097, 8.868, 9.818], [7.926, 4.204, 13.751], [7.997, 10.326, 7.738], [5.934, 3.531, 7.012], [3.774, 6.914, 6.441], [8.262, 2.862, 9.929], [0.386, 1.741, 10.997], [1.559, 9.079, 11.818], [7.532, 3.424, 6.954], [3.974, 6.677, 12.315], [3.947, 5.738, 9.192], [5.308, 9.598, 6.081], [4.627, 8.132, 5.73], [0.841, 7.464, 6.833], [4.285, 0.281, 5.664], [7.366, 1.542, 10.217], [5.458, 10.474, 11.216], [10.295, 0.244, 10.776], [9.166, 2.473, 17.56], [4.343, 5.45, 5.977], [10.359, 6.711, 9.507], [5.442, 6.411, 11.676], [7.66, 4.037, 10.901], [0.197, 4.437, 13.226], [2.736, 4.286, 12.545], [2.725, 5.717, 10.278], [8.011, 2.546, 18.809], [1.712, 0.873, 5.599], [10.404, 5.743, 12.367], [6.468, 2.358, 12.494], [3.793, 2.593, 22.586], [6.507, 7.72, 19.333], [2.426, 2.579, 19.128], [8.994, 7.84, 24.54], [1.343, 7.928, 18.826], [10.291, 2.588, 24.169], [2.379, 7.841, 23.068], [5.043, 2.589, 24.17], [6.514, 9.589, 22.778], [6.451, 0.859, 19.288], [6.946, 6.534, 15.09], [9.043, 6.088, 22.583], [9.292, 9.589, 20.364], [8.994, 0.842, 24.54], [10.29, 6.088, 24.168], [10.292, 9.588, 24.169], [7.628, 0.839, 23.065], [1.491, 4.374, 19.088], [2.549, 7.885, 20.889], [3.828, 2.444, 20.538], [5.531, 2.98, 19.677], [9.043, 9.588, 22.583], [3.745, 7.842, 24.544], [6.792, 4.406, 18.989], [6.286, 7.153, 17.45], [3.744, 4.346, 24.545], [2.378, 4.342, 23.069], [3.802, 6.257, 20.537], [4.224, 4.802, 15.644], [0.935, 4.339, 24.591], [3.744, 0.842, 24.543], [8.994, 4.34, 24.541], [1.266, 6.091, 22.78], [4.683, 7.629, 15.767], [9.044, 2.589, 22.582], [6.187, 7.838, 24.589], [0.095, 9.581, 18.776], [6.516, 2.588, 22.78], [9.828, 6.196, 15.54], [5.042, 9.588, 24.17], [1.354, 0.727, 18.926], [7.913, 7.932, 20.883], [6.186, 0.839, 24.591], [7.947, 9.81, 18.763], [1.265, 2.589, 22.781], [1.265, 9.591, 22.78], [7.629, 4.339, 23.065], [7.87, 0.899, 20.904], [2.378, 0.84, 23.069], [9.349, 6.053, 20.412], [10.426, 7.76, 20.404], [7.628, 7.84, 23.066], [3.962, 9.562, 20.446], [2.873, 4.374, 20.882], [5.053, 0.789, 20.731], [3.793, 9.59, 22.585], [5.042, 6.088, 24.169], [6.514, 6.088, 22.778], [3.794, 6.092, 22.585], [1.43, 4.499, 16.957], [6.771, 9.752, 16.049], [0.936, 7.839, 24.593], [7.933, 4.257, 20.889], [2.586, 0.75, 20.897], [9.298, 2.553, 20.521], [1.46, 0.839, 17.014], [0.025, 5.932, 18.5], [0.936, 0.838, 24.593], [0.04, 4.309, 20.55], [6.186, 4.338, 24.591], [5.074, 7.855, 20.79], [5.484, 9.534, 19.026], [10.392, 0.848, 20.573], [8.406, 5.787, 14.336], [2.796, 8.508, 14.059], [7.579, 10.227, 12.164], [5.491, 0.488, 15.973], [9.118, 3.886, 16.84], [6.45, 8.042, 15.919], [2.721, 1.344, 15.966], [1.504, 3.266, 13.255], [8.362, 9.995, 16.977], [8.925, 1.119, 16.794], [9.128, 8.578, 16.496], [5.459, 5.768, 19.568], [5.449, 1.914, 15.032], [10.276, 5.179, 16.858], [5.865, 1.429, 17.474], [7.967, 6.092, 19.039], [-0.028, 7.909, 15.688], [2.565, 6.144, 18.952], [2.128, 2.704, 14.836], [2.655, 9.516, 18.882], [5.27, 2.999, 16.359], [2.769, 3.936, 15.959], [5.5, 5.889, 16.135], [1.591, 8.004, 16.666], [3.593, 2.642, 16.856], [3.784, -0.159, 15.912], [3.202, 8.588, 15.713], [6.202, 4.369, 17.065], [10.443, 2.528, 18.622]]}, "run_times": ["melt and quench of 2 cells with the learned potential PET-MAD, 64 runs (174 atoms): 3,056 to 6,190 s each on 4 vCPUs (AMD EPYC).", "r²SCAN relaxation, 128 runs (174 atoms): 103 to 1,002 s each on 16 vCPUs (AMD EPYC, Intel Xeon).", "HSE06 single point, 4 runs (174 atoms): 357 to 930 s each on 16 vCPUs (AMD EPYC, Intel Xeon)."]}